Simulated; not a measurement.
{"formula": "PbAlO(BO3)", "space_group": "Pnma", "property": "Bader charges", "method": {"name": "r²SCAN, with Bader's analysis of the density", "program": "our DFT code", "known_error": "In our tests on over 100 crystals, our DFT code's and VASP's mean charges of an element differed by 0.01 e in the median, and by about 0.3 e at most, in perchlorates, where our DFT code's match a calculation with all the electrons."}, "notes": ["Sites are numbered by element in the order of the structure's list, and are given only where an element's atoms differ by 0.05 e or more.", "A Bader charge is not an oxidation state: in a salt it's usually smaller, and in an alloy it also counts how the atoms share the space.", "Our own script averages the atoms' charges, and gives any maximum of the density on a bond between two like atoms of a non-metal or metalloid to those atoms.", "The values leave out spin–orbit coupling.", "The remaining notes are on the crystal's structure and ground state.", "The gap in r²SCAN is typically 20 to 30% too narrow, by our tests.", "With spin–orbit coupling a gap in r²SCAN is usually too narrow, so it needn't be nearer the real one than the gap without."], "structure": {"cell": {"a": 7.026, "b": 5.747, "c": 8.044}, "sites": [["Pb", "4c", 0.0688, 0.25, 0.362], ["Al", "4a", 0, 0, 0], ["B", "4c", 0.271, 0.25, 0.7571], ["O", "4c", 0.1642, 0.25, 0.9005], ["O", "4c", 0.4022, 0.25, 0.3888], ["O", "8d", 0.1729, 0.5437, 0.1842]], "relaxed_in": "r²SCAN", "starting_structure": "a measured one from the Crystallography Open Database"}, "values": {"mean_charges_e": {"Pb": 1.38, "Al": 2.59, "B": 2.41, "O": -1.59}, "charges_of_unlike_sites_e": {"O1": -1.68, "O2": -1.53, "O3": -1.58}, "mean_basin_volumes_Å3": {"Pb": 22.9, "Al": 3.2, "B": 1.6, "O": 13.4}}, "ground_state": {"method": "r²SCAN", "program": "our DFT code", "energy_above_hull_meV_per_atom": 0, "magnetic_order": "none"}, "run_times": {"this_property": ["Our DFT code, r²SCAN single point with Bader charges (28 atoms, 120 k-points): 18 s on 16 vCPUs (AMD EPYC)."]}}